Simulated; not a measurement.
{"formula": "TiCrCo", "space_group": "Imma", "property": "electric field gradients and quadrupole couplings", "method": {"name": "r²SCAN", "program": "dft", "known_error": "In our tests on 74 crystals, none a known magnet or with a U, 83 quadrupole couplings lay typically 10% from the measured ones, but small ones can be far off, and in four salts with nearly degenerate d orbitals Fe's Mössbauer splittings were mostly 1.6 to 3 times too large."}, "notes": ["The gradients are for atoms at rest. Vzz is the tensor's principal value of largest size. A coupling is the size of eQVzz/h, for the isotope's tabulated quadrupole moment Q (Stone, IAEA, INDC(NDS)-0833, 2021).", "The gradients are those of the magnetic state, whose order, uneven filling of the orbitals or slight distortion can give a site a gradient or an asymmetry that the structure's symmetry forbids. Where it makes a site's atoms differ, the largest is given. An NQR line leaves out the hyperfine field of that order, which would split it.", "The remaining notes are on the crystal's structure and ground state.", "r²SCAN puts the magnetic metals Cr, Fe and Co too low in energy beside many of their compounds, so one that has been made can seem unstable, most of all where that element is among its competing phases.", "r²SCAN can give a metal moments that are too large, or that the real one lacks, and can choose the wrong order."], "caution": "Some of these results are doubtful; see the notes after them.", "values": {"sites": {"Ti": {"Vzz_1e21_V_per_m2": -1.23, "asymmetry": 0.59, "isotope": "49Ti", "quadrupole_coupling_size_MHz": 7.33, "highest_NQR_line_MHz": 1.51}, "Cr": {"Vzz_1e21_V_per_m2": 2.61, "asymmetry": 0.99, "isotope": "53Cr", "quadrupole_coupling_size_MHz": 9.47, "highest_NQR_line_MHz": 5.45}, "Co": {"Vzz_1e21_V_per_m2": -3.45, "asymmetry": 0.85, "Vzz_axis": "at 67° to its shortest bond (to Cr)", "isotope": "59Co", "quadrupole_coupling_size_MHz": 35.1, "highest_NQR_line_MHz": 6.94}}}, "structure": {"cell": {"a": 4.609, "b": 4.902, "c": 6.866}, "sites": [["Ti", "4e", 0, 0.25, 0.6229], ["Cr", "4c", 0.25, 0.25, 0.25], ["Co", "4a", 0, 0, 0]], "relaxed_in": "r²SCAN", "starting_structure": "a calculated one from the Alexandria database"}, "ground_state": {"method": "r²SCAN", "program": "dft", "energy_above_hull_meV_per_atom": 214, "magnetic_order": "antiferromagnetic"}, "notes_on_the_results": {"notes": ["By Löwdin's projections, Co's d orbitals hold 7.84 electrons, and dxy + dx²−y² − (dxz + dyz)/2 − dz² is −0.06, with z along the axis of Vzz. These counts move charge from anions to cations, so they compare only between sites with like neighbours, and to about 0.03 electron. A positive imbalance makes Vzz more positive, but uneven p orbitals, which aren't counted, often outweigh it.", "At Ti and Cr, a coarser mesh of k-points may change the gradient by up to a quarter, or by 0.04 × 10²¹ V/m² where it is small.", "Where the asymmetry is near 1, Vzz's sign and axis say little.", "The remaining notes are on the crystal's structure and ground state.", "In its magnetic order, a distortion strains the crystal by up to 0.9%, which is averaged out in the structure that is given."]}, "run_times": {"this_property": ["r²SCAN single point with electric field gradients, 2 runs (6 atoms, spin-polarised): 1.9 min (2,366 k-points) and 12 min (5,202 k-points) on 16 vCPUs.", "r²SCAN single point (6 atoms, 1,100 k-points, spin-polarised): 2.1 min on 16 vCPUs (Intel Xeon).", "Together these used 4.2 vCPU-hours."]}}